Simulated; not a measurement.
{"formula": "MgTi5Mn4", "space_group": "P4/mmm", "property": "relaxed structure and formation energy", "method": {"name": "r²SCAN", "program": "dft", "known_error": "On magnetic metals in our tests, it missed measured formation enthalpies by 0.08 eV per atom and volumes by 2% on average. Its competing phases and elements may have used any of our builds. Put on one zero, their energies agreed within 0.13 meV per atom in nine of ten, but about one magnetic run in fifty ended in another state."}, "notes": ["A learned potential took the relaxation's first steps, and DFT finished it. No distortion of lower symmetry was looked for, except any that an order of spins or orbitals brings, so the crystal may be unstable against one.", "The hull is built from a list of measured and predicted phases of these elements, in the same method. Most of those were relaxed by a learned potential and then loosely by DFT, which in a few left the potential's cell as it was.", "In our tests the cohesive energies of 22 transition metals missed by 0.4 eV per atom on average, and a compound carries its elements' errors in proportion.", "The states at the Fermi level are averaged over about 0.1 eV.", "A label such as Ti1 counts that element's sites, in the structure's order.", "The formation energy is relative to hcp Mg, ω-Ti (lower in r²SCAN than its usual form) and antiferromagnetic δ-Mn (lower in r²SCAN than its usual form).", "Our list of phases has no other structure of this formula, so none was compared.", "r²SCAN can give a metal moments that are too large, or that the real one lacks, and can choose the wrong order."], "caution": "Some of these results are doubtful; see the notes after them.", "structure": {"cell": {"a": 3.015, "c": 16.252}, "sites": [["Mg", "1a", 0, 0, 0], ["Ti", "1d", 0.5, 0.5, 0.5], ["Ti", "2h", 0.5, 0.5, 0.1365], ["Ti", "2h", 0.5, 0.5, 0.3103], ["Mn", "2g", 0, 0, 0.2168], ["Mn", "2g", 0, 0, 0.4075]], "relaxed_in": "r²SCAN", "before_relaxation": {"source": "a calculated one from the Alexandria database", "space_group": "P4/mmm", "cell": {"a": 3.003, "c": 16.199}, "sites": [["Mg", "1a", 0, 0, 0], ["Ti", "1d", 0.5, 0.5, 0.5], ["Ti", "2h", 0.5, 0.5, 0.1394], ["Ti", "2h", 0.5, 0.5, 0.3164], ["Mn", "2g", 0, 0, 0.2197], ["Mn", "2g", 0, 0, 0.4082]]}}, "values": {"formation_energy_eV_per_atom": -0.071, "energy_above_hull_meV_per_atom": 28, "cohesive_energy_eV_per_atom": 3.88, "band_gap_eV": 0.0, "states_at_fermi_level_per_eV_per_atom": 0.57, "unenhanced_sommerfeld_coefficient_mJ_per_K2_per_mol_of_atoms": 1.35, "density_g_per_cm3": 5.43, "volume_Å3_per_atom": 14.77, "magnetic_order": "ferrimagnetic", "kind_of_order_is_decided_in_this_method": false, "net_moment_μB_per_formula_unit": 1.85, "dimensions_of_bonding": 3, "is_polar": false, "nearest_neighbours_Å": {"Ti–Mn": 2.5, "Mg–Mg": 3.01}, "neighbours": {"Mg": "4 Mg at 3.01 Å and 8 Ti at 3.08 Å", "Ti1": "8 Mn at 2.61 Å and 6 Ti (4 at 3.01 and 2 at 3.08 Å)", "Ti2": "4 Mn at 2.50 Å, 5 Ti (1 at 2.82 and 4 at 3.01 Å) and 4 Mg at 3.08 Å", "Ti3": "8 Mn (4 at 2.62 and 4 at 2.65 Å) and 6 Ti (1 at 2.82, 4 at 3.01 and 1 at 3.08 Å)", "Mn1": "8 Ti (4 at 2.50 and 4 at 2.62 Å) and 5 Mn (4 at 3.01 and 1 at 3.10 Å)", "Mn2": "8 Ti (4 at 2.61 and 4 at 2.65 Å) and 6 Mn (5 at 3.01 and 1 at 3.10 Å)"}, "shortest_distances_of_other_pairs_Å": {"Mg–Mn": 3.52}, "lowest_mixture_of_other_formulas": [{"formula": "TiMn", "space_group": "Pm-3m", "share_of_atoms": 0.8, "formation_energy_eV_per_atom": -0.124, "structure_is_by_analogy": true}, {"formula": "Mg", "share_of_atoms": 0.1}, {"formula": "Ti", "share_of_atoms": 0.1}], "energy_above_that_mixture_meV_per_atom": 28}, "notes_on_the_results": {"notes": ["The magnetic order is undecided, since the lowest states are too close to rank with confidence."]}, "run_times": {"relaxation_and_ground_state": ["The learned potential PET-OMat, first guess at the structure, which DFT may not use (10 atoms): 8 s on 4 vCPUs (AMD EPYC).", "r²SCAN single point, 2 runs (10 atoms, spin-polarised): 26 s (64 k-points) and 45 s (256 k-points, light settings) on 4 vCPUs (AMD EPYC).", "r²SCAN single point, 6 runs (20 atoms, 128 k-points, spin-polarised, light settings): 42 s to 12 min each on 16 vCPUs (AMD EPYC), summing to 43 min.", "r²SCAN relaxation, 4 runs: from 10 s (10 atoms, 288 k-points, 6 steps) to 99 s (20 atoms, 132 k-points, spin-polarised, 8 steps) on 16 vCPUs (AMD EPYC), summing to 2.6 min.", "r²SCAN single point, 17 runs (10 atoms): from 10 s (256 k-points, light settings) to 40 s (576 k-points, spin-polarised) on 4 vCPUs (AMD EPYC), summing to 7.4 min.", "r²SCAN single point, 17 runs (20 atoms, spin-polarised): from 9 s to 36 s (both of those: 128 k-points, light settings) on 16 vCPUs (AMD EPYC), summing to 6.8 min.", "r²SCAN single point with band energies (10 atoms, 576 k-points, bands at 169 k-points, spin-polarised): 21 s on 16 vCPUs (AMD EPYC).", "Together these used 15 vCPU-hours."]}}